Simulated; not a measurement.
{"formula": "Cs4KMg3F12", "space_group": "Im-3m", "property": "Bader charges", "method": {"name": "r²SCAN, with Bader's analysis of the density", "program": "our DFT code", "known_error": "In our tests on over 100 crystals, our DFT code's and VASP's mean charges of an element differed by 0.01 e in the median, and by about 0.3 e at most, in perchlorates, where our DFT code's match a calculation with all the electrons."}, "notes": ["A Bader charge is not an oxidation state: in a salt it's usually smaller, and in an alloy it also counts how the atoms share the space.", "Our own script averages the atoms' charges, and gives any maximum of the density on a bond between two like atoms of a non-metal or metalloid to those atoms.", "Electrons between the atoms, as in an electride, count as an atom's unless the density has a maximum there.", "The remaining notes are on the crystal's structure and ground state.", "Without a U, r²SCAN can turn an insulating oxide or halide with moments into a metal.", "r²SCAN can give a metal moments that are too large, or that the real one lacks, and can choose the wrong order."], "caution": "The crystal's structure or ground state is in some doubt; see the notes after the results.", "structure": {"cell": {"a": 8.73}, "sites": [["Cs", "8c", 0.25, 0.25, 0.25], ["K", "2a", 0, 0, 0], ["Mg", "6b", 0, 0.5, 0.5], ["F", "12d", 0.25, 0, 0.5], ["F", "12e", 0.2848, 0, 0]], "relaxed_in": "r²SCAN", "starting_structure": "a calculated one from the Alexandria database"}, "values": {"mean_charges_e": {"Cs": 0.92, "K": 0.88, "Mg": 1.8, "F": -0.83}, "mean_basin_volumes_Å3": {"Cs": 30.3, "K": 16.4, "Mg": 4.9, "F": 15.0}}, "ground_state": {"method": "r²SCAN", "program": "our DFT code", "energy_above_hull_meV_per_atom": 71, "magnetic_order": "ferromagnetic", "kind_of_order_is_decided_in_this_method": false}, "notes_on_the_results": {"notes": ["The remaining notes are on the crystal's structure and ground state.", "The magnetic order is undecided, since the lowest states are too close to rank with confidence.", "The ground state's Fermi level lies less than 0.1 eV below a gap of about 8.2 eV, with 1 hole between them for every 20 atoms. A functional without exact exchange, or a high symmetry, can spread out a carrier that the real crystal traps."]}, "run_times": {"this_property": ["Our DFT code, r²SCAN single point with Bader charges (20 atoms, 7×7×7 k-mesh, spin-polarised): 31 s on 16 vCPUs (Intel Xeon)."]}}